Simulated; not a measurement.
{"formula": "CuMoO4", "space_group": "P-1", "property": "orbital make-up of the electronic states", "method": {"name": "r²SCAN, with Löwdin's projections of the states", "program": "our DFT code", "known_error": "In our tests on 61 crystals, our DFT code and VASP agreed within 0.05 eV on a centre and 1 point on a share nine times in ten, but another choice of orbitals often changes a share by 10 to 60% of itself, and typically moves a centre by 0.1 eV, or by 0.3 for an early metal's d and 0.7 for a metal's p."}, "notes": ["Our DFT code projects the states on free atoms' orbitals, made orthogonal by Löwdin's method, and our own script averages over energy, so counts and shares are approximate.", "A shell's centre is the mean energy of the middle 80% of its filled states, over all its element's atoms, and its marks are the means around their 10% and 90% points. Its count includes its share of the bonds, so a formally empty shell has one too.", "What a shell has below the lowest energy that is counted, as in the 2s bands of N, O and F, is left out, so its count can be short.", "Energies are from the valence-band top, and states are counted down to −12 eV. A shell may have gaps between its marks, so its centre is a mean and needn't be a level. Weight in a distant band can pull a mark far out, and the centre too.", "The shares of the highest filled and the lowest empty state are means over any states that are degenerate with them. Those within 0.3 eV can differ, since a flatter band nearby can outweigh that state.", "The rest of the states lies in shells that aren't named, such as most elements' outer s, or in no orbital, as between the atoms. Most metals' empty p shells aren't projected on, so their neighbours' counts and shares take in part of that weight.", "The remaining notes are on the crystal's structure and ground state.", "r²SCAN can choose the wrong magnetic order, or give one to a crystal that really has none."], "caution": "The crystal's structure or ground state is in some doubt; see the notes after the results.", "values": {"filled_shells": {"Cu 3d": {"electrons_per_atom": 9.1, "centre_eV": -2.03, "lower_mark_eV": -4.8, "upper_mark_eV": -0.5}, "Mo 4d": {"electrons_per_atom": 3.4, "centre_eV": -4.7, "lower_mark_eV": -6.1, "upper_mark_eV": -2.4}, "O 2p": {"electrons_per_atom": 4.8, "centre_eV": -3.3, "lower_mark_eV": -5.8, "upper_mark_eV": -1.0}}, "shares_within_0.3_eV_of_the_valence_band_top_percent": {"Cu 3d": 63, "O 2p": 29, "Mo 4d": 3, "the rest": 5}, "shares_within_0.3_eV_of_the_conduction_band_bottom_percent": {"Cu 3d": 60, "O 2p": 25, "Mo 4d": 9, "the rest": 6}, "shares_of_the_highest_filled_state_percent": {"Cu 3d": 63, "O 2p": 30, "Mo 4d": 2, "the rest": 5}, "shares_of_the_lowest_empty_state_percent": {"Cu 3d": 62, "O 2p": 20, "Mo 4d": 10, "the rest": 7}, "other_spins_edge_below_the_valence_band_top_eV": 0.25, "other_spins_edge_above_the_conduction_band_bottom_eV": 0.17, "top_and_bottom_have_opposite_spins": false}, "structure": {"cell": {"a": 6.758, "b": 8.354, "c": 9.966, "alpha": 97.27, "beta": 106.67, "gamma": 100.89}, "sites": [["Cu", "2i", 0.0387, 0.117, 0.2624], ["Cu", "2i", 0.2481, 0.699, 0.9073], ["Cu", "2i", 0.453, 0.2942, 0.5102], ["Mo", "2i", 0.007, 0.727, 0.3949], ["Mo", "2i", 0.3017, 0.4191, 0.1542], ["Mo", "2i", 0.4921, 0.9629, 0.7506], ["O", "2i", -0.0009, 0.091, 0.6789], ["O", "2i", 0.0494, 0.2772, 0.1343], ["O", "2i", 0.0845, 0.444, 0.7418], ["O", "2i", 0.1563, 0.2892, 0.4911], ["O", "2i", 0.2459, 0.8559, 0.7779], ["O", "2i", 0.2452, 0.5667, 0.0503], ["O", "2i", 0.2745, 0.7359, 0.4997], ["O", "2i", 0.3425, 0.162, 0.3162], ["O", "2i", 0.3426, 0.9265, 0.0869], ["O", "2i", 0.4346, 0.1052, 0.6448], ["O", "2i", 0.4325, 0.5203, 0.3327], ["O", "2i", 0.4669, 0.3095, 0.0911]], "relaxed_in": "r²SCAN", "starting_structure": "a calculated one from the Materials Project"}, "ground_state": {"method": "r²SCAN", "program": "our DFT code", "energy_above_hull_meV_per_atom": 10, "magnetic_order": "ferrimagnetic", "kind_of_order_is_decided_in_this_method": false}, "notes_on_the_results": {"notes": ["The remaining notes are on the crystal's structure and ground state.", "The crystal lies 10 meV per atom above another structure of this formula, a measured one (COD 1535336) in space group P-1 too but with its atoms arranged differently.", "The magnetic order is undecided, since the lowest states are too close to rank with confidence.", "Without a U, the gap in r²SCAN of a compound with moments on an open d shell can be several times too narrow."]}, "run_times": {"this_property": ["Our DFT code, r²SCAN single point with density of states (36 atoms, 36 k-points, 378-point k-mesh for the density of states, spin-polarised): 4.3 min on 16 vCPUs (AMD EPYC)."]}}